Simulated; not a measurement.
{"formula": "BaOsH9", "space_group": "P6_3/mmc", "property": "optical response and colour of a metal", "method": {"name": "r²SCAN", "program": "dft", "known_error": "In our tests on 21 metals, its reflectance near 633 nm missed the measured one by 4 percentage points in the median, but by 19 to 28 in copper, TiN and AuAl₂, and in an earlier test by 38 in VN."}, "notes": ["The spectrum is that of independent particles, without local fields or spin–orbit coupling. The free electrons' damping isn't calculated, but taken as 0.1 eV. The transitions between bands are smeared by 0.1 eV, and their lifetimes, which would smooth peaks and dips, are left out.", "A reflectance is a flat surface's at normal incidence, and the colour is that of its mirror reflection in daylight. They and ε are means over polarisations. The film is free-standing and has that mean ε, and the sunlight is AM1.5G. The sphere is far smaller than the wavelength, and a value for a range is a mean over photon energy. The dip is the lowest clear local minimum from 390 to 750 nm, and its place is only rough.", "The lowest plasmon is taken as the first energy at which ε₁ rises through zero with an ε₂ under 2, or under 5 if that zero is sharp. The strongest peak of energy loss can lie far higher."], "caution": "Some of these results are doubtful; see the notes after them.", "structure": {"cell": {"a": 5.19, "c": 9.46}, "sites": [["Ba", "2a", 0, 0, 0], ["Os", "2c", "1/3", "2/3", 0.25], ["H", "6h", 0.1453, 0.2906, 0.25], ["H", "12k", 0.466, 0.932, 0.1268]], "relaxed_in": "r²SCAN", "starting_structure": "a guess, made by putting other elements into another crystal's structure, and relaxing or resizing it with learned potentials"}, "values": {"unscreened_plasma_energy_of_free_electrons_eV": 2.24, "least_unscreened_plasma_energy_over_polarisations_eV": 0.97, "polarisation_of_plasmon_and_onset": "along c", "lowest_plasmon_eV": 2.01, "interband_onset_eV": 0.73, "width_of_clear_window_above_plasmon_eV": 3.58, "reflectance_percent": {"450 nm": 21, "550 nm": 21, "633 nm": 24, "650 nm": 26}, "permittivity_at_633_nm": {"ε1": 4.1, "ε2": 2.7}, "dip_in_reflectance": {"wavelength_nm": 410, "reflectance_percent": 5}, "interband_ε2": {"0.5 eV": 0.25, "0.75 eV": 2.3, "1 eV": 5.5, "1.25 eV": 5.1, "1.5 eV": 3.9, "2 eV": 3.0, "3 eV": 0.89, "5 eV": 0.22}, "colour_CIELAB": {"L*": 53, "a*": -1, "b*": 6, "C*": 6}, "sunlight_absorbed_by_an_opaque_piece_percent": 70, "daylight_through_a_10_nm_film_percent": 64, "width_of_hyperbolic_range_eV": 0.93, "absorption_of_a_small_sphere_in_water_um2_per_um3": {"400 to 700 nm": 16, "700 to 1350 nm": 19}, "mean_interband_ε2_from_800_to_2500_nm": 3.7}, "ground_state": {"method": "r²SCAN", "program": "dft", "energy_above_hull_meV_per_atom": 143, "magnetic_order": "none"}, "notes_on_the_results": {"notes": ["The free electrons' plasma energy is 2.24 eV (1.0 across c and 3.6 along c). The plasmon is given for light polarised along c, where the crystal conducts best. With the transitions between bands, the lowest plasmon lies at 2.01 eV, where that polarisation's ε₁ rises through zero and ε₂, with the free electrons' part, is 0.63. By axis, the lowest plasmons are: 2.84 eV (a zero at 0.31 eV is too damped) across c and 2.01 eV along c.", "Up to 8 eV, the mean ε₂ of the transitions between bands has local peaks of 5.5 at 1.1 eV, 5.3 at 2.3 eV, 1.2 at 4.0 eV and 4.9 at 6.3 eV. For light polarised along c, the ε₂ of the transitions between bands first reaches 1 at 0.73 eV. It stays under 1 from the plasmon up to 5.58 eV, which is a clear window of 3.58 eV.", "At 633 nm, by axis, ε is 6.3 + 3.7i across c and −0.22 + 0.68i along c. Depending on the polarisation, it reflects 23% across c and 27% along c, a contrast of 4 points.", "Between 0.5 and 5 eV, a small sphere of it in water absorbs with its most prominent peak at 1.55 eV, where its cross-section for each volume is 39 μm² per μm³ and ε is −3.1 + 1.5i for the polarisation that absorbs most. The sphere's plasmon needs ε₁ near −3.5 and a small ε₂.", "From 0.36 eV to 1.29 eV the crystal is hyperbolic: ε₁ is negative for one polarisation and positive for another, and in both larger in size than ε₂. The loss matters least at 0.60 eV, where ε is 7.9 + 1.2i across c and −29 + 6.1i along c. Its lower end is set by the positive ε₁, and just beyond it ε is 2.0 + 2.3i across c. Its upper end is set by the positive ε₁, and just beyond it ε is 5.9 + 5.9i across c. The next widest such range is from 1.64 to 1.84 eV.", "Its free electrons move almost only along one direction. Such a metal often opens a gap by a Peierls distortion, which needs a larger cell or less symmetry than the relaxation allows.", "The remaining notes are on the crystal's structure and ground state.", "The ground state's Fermi level lies about 0.9 eV above a gap of about 3.9 eV, with 2 electrons between them for every 22 atoms."]}, "run_times": {"this_property": ["r²SCAN single point with independent-particle optics (22 atoms, 405 k-points, 131 bands, k·p interpolation between the k-points): 49 s on 4 vCPUs (Intel Xeon)."]}}